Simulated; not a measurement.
{"formula": "Ca2Mg2Pd15", "space_group": "R-3m", "property": "orbital make-up of the electronic states", "method": {"name": "r²SCAN, with Löwdin's projections of the states", "program": "our DFT code", "known_error": "In our tests on 61 crystals, our DFT code and VASP agreed within 0.05 eV on a centre and 1 point on a share nine times in ten, but another choice of orbitals often changes a share by 10 to 60% of itself, and typically moves a centre by 0.1 eV, or by 0.3 for an early metal's d and 0.7 for a metal's p."}, "notes": ["Our DFT code projects the states on free atoms' orbitals, made orthogonal by Löwdin's method, and our own script averages over energy, so counts and shares are approximate.", "A shell's centre is the mean energy of the middle 80% of its filled states, over all its element's atoms, and its marks are the means around their 10% and 90% points. Its count includes its share of the bonds, so a formally empty shell has one too.", "Energies are from the Fermi level, and states are counted down to −12 eV. A shell may have gaps between its marks, so its centre is a mean and needn't be a level. Weight in a distant band can pull a mark far out, and the centre too.", "Densities of states are of both spins, and are converged to about 5%, except beside narrow peaks and in dips. Those at the Fermi level are averaged over about 0.1 eV, so beside a steep edge they take in its tail.", "The rest of the states lies in shells that aren't named, such as most elements' outer s, or in no orbital, as between the atoms. Most metals' empty p shells aren't projected on, so their neighbours' counts and shares take in part of that weight.", "The empty d shell of Ca is projected on for the shares, and not for the counts.", "The d shell of Ca is wide enough to take in part of the neighbours' states, so its weight at the Fermi level can be too high."], "values": {"filled_shells": {"Pd 4d": {"electrons_per_atom": 9.4, "centre_eV": -2.57, "lower_mark_eV": -4.5, "upper_mark_eV": -0.7}}, "states_at_the_fermi_level_per_eV_per_atom": 0.94, "mean_states_per_eV_per_atom_in_ranges_from_the_fermi_level": {"−1.5 to 0 eV": 1.44, "−0.3 to 0 eV": 0.97, "0 to 0.3 eV": 0.61, "0 to 1.5 eV": 0.36}, "shares_at_the_fermi_level_percent": {"Pd 4d": 86, "Ca 3d": 1, "the rest": 13}, "states_at_the_fermi_level_per_eV_per_atom_of_its_element": {"Ca 3d": 0.13, "Pd 4d": 1.02}}, "structure": {"cell": {"a": 9.068, "c": 13.693}, "sites": [["Ca", "6c", 0, 0, 0.3518], ["Mg", "6c", 0, 0, 0.1028], ["Pd", "9d", 0.5, 0, 0.5], ["Pd", "18f", 0.3025, 0, 0], ["Pd", "18h", 0.1661, 0.8339, 0.4877]], "relaxed_in": "r²SCAN", "starting_structure": "a calculated one from the Alexandria database"}, "ground_state": {"method": "r²SCAN", "program": "our DFT code", "energy_above_hull_meV_per_atom": 69, "magnetic_order": "none"}, "notes_on_the_results": {"notes": ["Within 1.5 eV of the Fermi level the density of states, per eV and atom and averaged over about 0.1 eV, is highest (2.06) at the lower end of that range. Within 1.5 eV of the Fermi level it is lowest (0.26) at +0.75 eV."]}, "run_times": {"this_property": ["Our DFT code, r²SCAN single point with density of states, 2 runs (19 atoms, 5×5×5 k-mesh, 10×10×10 k-mesh for the density of states): 28 to 33 s each on 16 vCPUs (AMD EPYC).", "Of these, the runs added for the analysis of the shells (methods run: r²SCAN) used 7.5 vCPU-minutes.", "Of these, the runs added for the analysis of the Fermi level (methods run: r²SCAN) used 8.8 vCPU-minutes.", "A calculation may also rest on runs that weren't added for it."]}}